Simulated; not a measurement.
{"formula": "C13H10FNO", "space_group": "P-1", "property": "Bader charges", "method": {"name": "r²SCAN+rVV10, with Bader's analysis of the density", "program": "our DFT code", "known_error": "In our tests on over 100 crystals, our DFT code's and VASP's mean charges of an element differed by 0.01 e in the median, and by about 0.3 e at most, in perchlorates, where our DFT code's match a calculation with all the electrons."}, "notes": ["Sites are numbered by element in the order of the structure's list, and are given only where an element's atoms differ by 0.05 e or more.", "A Bader charge is not an oxidation state: in a salt it's usually smaller, and in an alloy it also counts how the atoms share the space.", "Our own script averages the atoms' charges, and gives any maximum of the density on a bond between two like atoms of a non-metal or metalloid to those atoms.", "The remaining notes are on the crystal's structure and ground state.", "In a crystal of molecules, the gap in r²SCAN+rVV10 was typically 35 to 45% narrower than by G₀W₀ in our tests."], "values": {"mean_charges_e": {"C": 0.16, "H": 0.12, "O": -1.24, "N": -1.32, "F": -0.7}, "charges_of_unlike_sites_e": {"C1": 0.44, "C2": -0.02, "C3": 0.0, "C4": 0.38, "C5": -0.05, "C6": -0.03, "C7": 0.01, "C8": 0.0, "C9": -0.04, "C10": -0.03, "C11": -0.04, "C12": 1.5, "C13": -0.05, "H1": 0.47, "H2": 0.06, "H3": 0.08, "H4": 0.09, "H5": 0.06, "H6": 0.09, "H7": 0.09, "H8": 0.07, "H9": 0.05, "H10": 0.11}, "mean_basin_volumes_Å3": {"C": 10.0, "H": 5.7, "O": 17.9, "N": 13.7, "F": 15.6}}, "structure": {"cell": {"a": 5.35, "b": 7.398, "c": 12.704, "alpha": 71.47, "beta": 81.09, "gamma": 89.67}, "sites": [["C", "2i", 0.0413, 0.2244, 0.3671], ["C", "2i", 0.0725, 0.6851, 0.8156], ["C", "2i", 0.1273, 0.6917, 0.704], ["C", "2i", 0.149, 0.2393, 0.1453], ["C", "2i", 0.204, 0.1854, 0.8162], ["C", "2i", 0.212, 0.194, 0.7047], ["C", "2i", 0.2607, 0.147, 0.3312], ["C", "2i", 0.3155, 0.1545, 0.2194], ["C", "2i", 0.378, 0.6413, 0.3444], ["C", "2i", 0.3839, 0.6523, 0.233], ["C", "2i", 0.4071, 0.2617, 0.8479], ["C", "2i", 0.4179, 0.2525, 0.9659], ["C", "2i", 0.4201, 0.2812, 0.6244], ["H", "2i", 0.0316, 0.2643, 0.995], ["H", "2i", 0.0411, 0.1154, 0.878], ["H", "2i", 0.0562, 0.1315, 0.6809], ["H", "2i", 0.2044, 0.6243, 0.8727], ["H", "2i", 0.2151, 0.574, 0.4067], ["H", "2i", 0.2967, 0.6307, 0.6736], ["H", "2i", 0.228, 0.5935, 0.2073], ["H", "2i", 0.3859, 0.0789, 0.39], ["H", "2i", 0.425, 0.2879, 0.5376], ["H", "2i", 0.4849, 0.0927, 0.1905], ["O", "2i", 0.3779, 0.7459, 0.0006], ["N", "2i", 0.1892, 0.2453, 0.0321], ["F", "2i", 0.0101, 0.7814, 0.5239]], "relaxed_in": "r²SCAN+rVV10", "starting_structure": "a measured one from the Crystallography Open Database"}, "ground_state": {"method": "r²SCAN+rVV10", "program": "our DFT code", "energy_above_hull_meV_per_atom": 219, "magnetic_order": "none"}, "notes_on_the_results": {"notes": ["The remaining notes are on the crystal's structure and ground state.", "Its volume ends 8% smaller than in the measured structure from which it began. The calculation leaves out thermal and zero-point expansion."]}, "run_times": {"this_property": ["Our DFT code, r²SCAN+rVV10 single point with Bader charges (52 atoms, 96 k-points): 33 s on 16 vCPUs (AMD EPYC)."]}}